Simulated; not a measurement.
{"formula": "Ag2Al2TeS3", "space_group": "C2", "property": "infrared spectrum", "method": {"name": "r²SCAN, from the harmonic vibrations at Γ and the Born charges", "program": "dft", "known_error": "In our tests of r²SCAN on 200 measured infrared and Raman lines of 41 crystals, half of the frequencies were within 1.6% and nine in ten within 7%, soft ones worst, but no intensity was compared with a measurement."}, "notes": ["By symmetry, the optical modes are 10A + 11B, seen in both Raman and infrared spectra.", "Only a few kinds of bond are examined in naming a mode's motion, so it may also stretch others.", "The lines are at their harmonic, transverse frequencies. Stability away from Γ wasn't calculated. Intensities are areas, averaged over directions and for a mole of the formula as it's written. A relative one has the largest as 100. Brackets give the direction of the field that is absorbed. Only the main shares of the kinetic energy are given.", "The values leave out spin–orbit coupling.", "The remaining notes are on the crystal's structure and ground state.", "r²SCAN puts Cu's and Ag's filled d levels too high, so such a compound's gap is typically 0.6 to 1.1 eV too narrow, and can close."], "caution": "Some of these results are doubtful; see the notes after them.", "values": {"infrared_active_lines": 21, "strongest_line_cm-1": 431, "its_intensity_km_per_mol": 779, "total_intensity_km_per_mol": 2857, "highest_polar_longitudinal_frequency_cm-1": 475, "lines": [{"frequency_cm-1": 29, "symmetry": "B (⊥ b)", "relative_intensity": 0, "raman_active": true, "kinetic_energy": "Ag 78%"}, {"frequency_cm-1": 39, "symmetry": "A (∥ b)", "relative_intensity": 0, "raman_active": true, "kinetic_energy": "Ag 79%"}, {"frequency_cm-1": 55, "symmetry": "A (∥ b)", "relative_intensity": 0, "raman_active": true, "kinetic_energy": "Ag 93%"}, {"frequency_cm-1": 67, "symmetry": "B (⊥ b)", "relative_intensity": 0, "raman_active": true, "kinetic_energy": "Ag 49%, Te 25%, Al 15%"}, {"frequency_cm-1": 97, "symmetry": "B (⊥ b)", "relative_intensity": 2, "raman_active": true, "kinetic_energy": "Ag 43%, S 21%, Al 20%"}, {"frequency_cm-1": 102, "symmetry": "A (∥ b)", "relative_intensity": 4, "raman_active": true, "kinetic_energy": "Ag 59%, S 17%"}, {"frequency_cm-1": 137, "symmetry": "B (⊥ b)", "relative_intensity": 2, "raman_active": true, "kinetic_energy": "Te 62%, Ag 25%"}, {"frequency_cm-1": 150, "symmetry": "A (∥ b)", "relative_intensity": 0, "raman_active": true, "kinetic_energy": "Te 42%, Al 24%, S 23%"}, {"frequency_cm-1": 185, "symmetry": "B (⊥ b)", "relative_intensity": 4, "raman_active": true, "kinetic_energy": "S 54%, Al 23%"}, {"frequency_cm-1": 198, "symmetry": "A (∥ b)", "relative_intensity": 6, "raman_active": true, "kinetic_energy": "S 86%"}, {"frequency_cm-1": 214, "symmetry": "B (⊥ b)", "relative_intensity": 15, "raman_active": true, "kinetic_energy": "S 86%"}, {"frequency_cm-1": 221, "symmetry": "A (∥ b)", "relative_intensity": 0, "raman_active": true, "kinetic_energy": "S 64%, Al 28%"}, {"frequency_cm-1": 226, "symmetry": "B (⊥ b)", "relative_intensity": 3, "raman_active": true, "kinetic_energy": "S 94%"}, {"frequency_cm-1": 262, "symmetry": "A (∥ b)", "relative_intensity": 0, "raman_active": true, "kinetic_energy": "S 80%, Al 17%"}, {"frequency_cm-1": 282, "symmetry": "B (⊥ b)", "relative_intensity": 24, "raman_active": true, "kinetic_energy": "Al 55%, S 28%, Te 17%"}, {"frequency_cm-1": 356, "symmetry": "A (∥ b)", "relative_intensity": 14, "raman_active": true, "kinetic_energy": "Al 78%, S 19%"}, {"frequency_cm-1": 384, "symmetry": "B (⊥ b)", "relative_intensity": 50, "raman_active": true, "kinetic_energy": "S 70%, Al 29%", "motion": "stretches Al–S"}, {"frequency_cm-1": 412, "symmetry": "A (∥ b)", "relative_intensity": 18, "raman_active": true, "kinetic_energy": "Al 73%, S 27%", "motion": "stretches Al–S"}, {"frequency_cm-1": 416, "symmetry": "B (⊥ b)", "relative_intensity": 40, "raman_active": true, "kinetic_energy": "Al 69%, S 31%", "motion": "stretches Al–S"}, {"frequency_cm-1": 426, "symmetry": "A (∥ b)", "relative_intensity": 83, "raman_active": true, "kinetic_energy": "S 51%, Al 49%", "motion": "stretches Al–S"}, {"frequency_cm-1": 431, "symmetry": "B (⊥ b)", "relative_intensity": 100, "raman_active": true, "kinetic_energy": "S 52%, Al 48%", "motion": "stretches Al–S"}]}, "structure": {"cell": {"a": 12.043, "b": 5.796, "c": 6.028, "beta": 117.45}, "sites": [["Ag", "4c", 0.1412, 0, 0.8708], ["Al", "4c", 0.1313, 0.544, 0.3967], ["Te", "2a", 0, 0.3008, 0], ["S", "2b", 0, 0.7446, 0.5], ["S", "4c", 0.2496, 0.2874, 0.6989]], "relaxed_in": "r²SCAN", "starting_structure": "a calculated one from the Open Quantum Materials Database"}, "ground_state": {"method": "r²SCAN", "program": "dft", "energy_above_hull_meV_per_atom": 49, "magnetic_order": "none"}, "notes_on_the_results": {"notes": ["The second strongest line, at 426 cm⁻¹, is 83% as strong as the strongest, so a small error could make them change places.", "The Born charges, as means over directions and each element's atoms, are 1.09 for Ag, 2.65 for Al, −1.38 for Te and −2.03 for S. A line's dipole needn't follow from the mean Born charges, since their principal values run from −1.98 to −0.94 for Te and from −2.81 to −1.34 for S."]}, "run_times": {"this_property": ["r²SCAN DFPT Γ-point phonons, permittivity and Born charges with their ground state (8 atoms, 96 k-points, further k-points of its own for the field's response): 30 s on 16 vCPUs (AMD EPYC)."]}}